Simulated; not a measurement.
{"material": "amorphous Hf₀.₈Si₀.₂O₂ on InGaAs₂", "family": "amorphous insulators on silicon, germanium and other cubic channels", "design": {"channel": "InGaAs2", "host": "Hf", "guest": "Si", "share": 0.2, "nitrogen": 0}, "what": "one cell of amorphous Hf₀.₈Si₀.₂O₂", "formula": "Hf28O70Si7", "method": "Quenched from the melt with the learned potential PET-MAD, which also gave the vibrations, and relaxed with its cell in r²SCAN (our DFT code). The gap with vibrations is from one snapshot, so its difference from the gap at rest is noisy. A gap is at Γ. It passes over one filled level for every 20 anions, and up to as many empty ones that are spread over fewer than ten atoms. The optical permittivity is from r²SCAN in VASP.", "check_against_measurements": {"summary": "This method failed its check, against internal photoemission from one group on 12 channels and photoemission from seven groups on silicon. Between channels, a change in the insulator's conduction edge over the channel's valence edge was 0.68 eV off (root mean square), where 0.5 was allowed and predicting no change gives 0.70. A change of insulator was 0.69 eV off for electrons, against 0.64, and 0.87 for holes, against 0.92. Without silica, both were about twice as far off as predicting no change. Against internal photoemission, the conduction edges of insulators other than silica lay 0.5 eV too low on silicon, on average, and 0.5 eV too high on germanium. Barriers for holes were 0.7 eV too high on average, and Al₂O₃'s and HfO₂'s on silicon 0.9 to 2.3 eV too high. Nine of the alloy channels weren't compared, SiGe among them. The channel's gap, which the barrier for electrons subtracts, is unchecked, as are the density, the permittivity and the bonds.", "properties": {}}, "caveats": ["By our own rule, a cell is partly crystallised if its cations' strongest Bragg peak is over half a perfect crystal's. Glassy ones have 0.15 to 0.4 of it, and some lie between.", "The hybrid's gaps of these glasses can miss those of real films by about 2 eV either way. Silica's is 9.9 eV against a measured 8.9 (Afanas'ev and Stesmans, 2000)."], "quench_ps": 13.8, "partly_crystallised": false, "density_g_cm3": 7.441, "optical_permittivity_zz": 3.623, "gap_ev": {"r2scan": 4.862, "hse06": 5.953, "dielectric_dependent_pbe0": 6.958, "dielectric_dependent_pbe0_with_vibrations": 6.646}, "cations": {"Hf": {"anions_around": 6.071, "median_bond_angstrom": 2.095}, "Si": {"anions_around": 4.0, "median_bond_angstrom": 1.623}}, "largest_force_left_ev_angstrom": 0.027, "structure_from_learned_potential": {"lattice_angstrom": [[11.261, 0.0, 0.0], [0.0, 11.261, 0.0], [0.0, 0.0, 11.261]], "sites_fractional": [["O", 0.5769, 0.0116, 0.849], ["O", 0.533, 0.0012, 0.2689], ["O", 0.9693, 0.2355, 0.7158], ["O", 0.3411, 0.3363, 0.484], ["O", 0.5335, 0.9239, 0.4945], ["O", 0.3165, 0.6256, 0.3987], ["O", 0.6456, 0.1233, 0.0966], ["Si", 0.6068, 0.9862, 0.3904], ["Hf", 0.7235, 0.0222, 0.9719], ["O", 0.9045, 0.2917, 0.3637], ["Hf", 0.2451, 0.9386, 0.7577], ["O", 0.1548, 0.6107, 0.5671], ["O", 0.6438, 0.3449, 0.4585], ["Si", 0.0632, 0.5171, 0.6182], ["Si", 0.6241, 0.4621, 0.3798], ["O", 0.5666, 0.5382, 0.8215], ["Hf", 0.8103, 0.8843, 0.5245], ["O", 0.6558, 0.118, 0.4215], ["O", 0.9384, 0.0029, 0.5855], ["O", 0.3608, 0.5343, 0.1445], ["Hf", 0.1538, 0.2535, 0.7536], ["Hf", 0.2045, 0.792, 0.0129], ["Hf", 0.7148, 0.7815, 0.1645], ["O", 0.6569, 0.4291, 0.2373], ["O", 0.3803, 0.806, 0.0869], ["O", 0.3249, 0.2646, 0.7364], ["Hf", 0.2324, 0.9636, 0.2736], ["O", 0.9521, 0.4876, 0.5227], ["O", 0.6951, 0.7751, 0.6062], ["O", 0.8586, 0.6903, 0.8464], ["Hf", 0.8822, 0.6193, 0.4022], ["O", 0.748, 0.6409, 0.0705], ["O", 0.1157, 0.3822, 0.6219], ["O", 0.2619, 0.0557, 0.4328], ["Si", 0.5261, 0.4189, 0.8952], ["O", 0.9159, 0.7485, 0.5148], ["Hf", 0.3904, 0.6945, 0.2353], ["O", 0.1028, 0.1559, 0.9038], ["O", 0.2375, 0.1422, 0.2312], ["Hf", 0.4502, 0.9324, 0.9764], ["O", 0.8682, 0.4567, 0.9179], ["O", 0.1069, 0.8708, 0.8632], ["O", 0.1917, 0.9648, 0.092], ["Si", 0.8782, 0.5528, 0.8075], ["Hf", 0.9978, 0.3523, 0.2265], ["Hf", 0.2317, 0.4588, 0.0119], ["Hf", 0.9515, 0.302, 0.5285], ["O", 0.3404, 0.8213, 0.8686], ["O", 0.4071, 0.9889, 0.6882], ["O", 0.7279, 0.906, 0.3653], ["Si", 0.6553, 0.219, 0.523], ["O", 0.3256, 0.8324, 0.3411], ["Hf", 0.5649, 0.9067, 0.6668], ["Hf", 0.3688, 0.5036, 0.5168], ["O", 0.5643, 0.7206, 0.2344], ["O", 0.8333, 0.9013, 0.0509], ["O", 0.7162, 0.0013, 0.6369], ["O", 0.863, 0.3191, 0.0952], ["O", 0.8678, 0.7319, 0.2573], ["O", 0.715, 0.5664, 0.4186], ["O", 0.3215, 0.3095, 0.0695], ["O", 0.8259, 0.1665, 0.8954], ["Hf", 0.1133, 0.0109, 0.5256], ["Hf", 0.9328, 0.8318, 0.9117], ["O", 0.1429, 0.363, 0.3227], ["O", 0.0265, 0.7451, 0.0364], ["O", 0.5212, 0.7457, 0.7443], ["O", 0.4825, 0.4792, 0.344], ["O", 0.3268, 0.0602, 0.89], ["O", 0.2406, 0.6279, 0.9366], ["Hf", 0.6371, 0.6158, 0.6674], ["Si", 0.5263, 0.1127, 0.1763], ["O", 0.3412, 0.5694, 0.6825], ["O", 0.895, 0.5091, 0.2316], ["O", 0.3888, 0.4639, 0.9066], ["O", 0.7813, 0.5244, 0.7053], ["O", 0.5467, 0.2867, 0.8517], ["O", 0.0881, 0.4915, 0.115], ["Hf", 0.7633, 0.4686, 0.095], ["O", 0.1944, 0.7201, 0.1817], ["O", 0.0613, 0.6414, 0.3564], ["Hf", 0.2367, 0.2348, 0.3905], ["O", 0.1222, 0.3769, 0.8905], ["Hf", 0.3919, 0.6342, 0.8267], ["O", 0.0853, 0.1889, 0.4858], ["O", 0.0699, 0.242, 0.0986], ["O", 0.009, 0.5506, 0.7459], ["O", 0.538, 0.5322, 0.5557], ["O", 0.1639, 0.0789, 0.686], ["Hf", 0.4736, 0.3976, 0.1751], ["Hf", 0.1836, 0.7392, 0.4448], ["Hf", 0.0264, 0.6463, 0.1816], ["Hf", 0.8477, 0.1012, 0.7198], ["O", 0.8369, 0.9548, 0.8264], ["Hf", 0.4565, 0.1595, 0.7637], ["O", 0.0983, 0.9006, 0.3737], ["O", 0.5566, 0.1905, 0.6219], ["O", 0.5869, 0.4257, 0.029], ["O", 0.4173, 0.0675, 0.0903], ["O", 0.611, 0.8855, 0.0393], ["Hf", 0.9642, 0.2789, 0.9506], ["O", 0.7888, 0.2249, 0.5862], ["Hf", 0.2266, 0.1464, 0.0466], ["O", 0.4852, 0.2337, 0.2402], ["O", 0.1931, 0.8596, 0.5963]]}, "structure_after_r2scan": {"lattice_angstrom": [[11.19, -0.198, 0.046], [-0.198, 11.203, -0.215], [0.046, -0.215, 11.248]], "sites_fractional": [["O", 0.5799, 0.0102, 0.8497], ["O", 0.5243, 0.0035, 0.2692], ["O", 0.9714, 0.2337, 0.7171], ["O", 0.3364, 0.3395, 0.4902], ["O", 0.5364, 0.9149, 0.4899], ["O", 0.3245, 0.6338, 0.3964], ["O", 0.6485, 0.1242, 0.1024], ["Si", 0.6033, 0.9826, 0.385], ["Hf", 0.7251, 0.0205, 0.9739], ["O", 0.9091, 0.292, 0.3654], ["Hf", 0.2423, 0.9369, 0.7548], ["O", 0.166, 0.6081, 0.5615], ["O", 0.641, 0.3407, 0.462], ["Si", 0.0689, 0.5214, 0.6206], ["Si", 0.6222, 0.4563, 0.3853], ["O", 0.5713, 0.5398, 0.8255], ["Hf", 0.807, 0.8824, 0.5128], ["O", 0.661, 0.1132, 0.4215], ["O", 0.9363, 0.0038, 0.5786], ["O", 0.3592, 0.5371, 0.1518], ["Hf", 0.1575, 0.2562, 0.7517], ["Hf", 0.1971, 0.7899, 0.0051], ["Hf", 0.7219, 0.7881, 0.1697], ["O", 0.656, 0.4275, 0.2412], ["O", 0.3776, 0.8059, 0.0833], ["O", 0.3303, 0.2644, 0.7404], ["Hf", 0.226, 0.9561, 0.2639], ["O", 0.9578, 0.4892, 0.5244], ["O", 0.6933, 0.7723, 0.5982], ["O", 0.8407, 0.6863, 0.8397], ["Hf", 0.8853, 0.6138, 0.4087], ["O", 0.7614, 0.6418, 0.0788], ["O", 0.1156, 0.3863, 0.627], ["O", 0.261, 0.0567, 0.4257], ["Si", 0.5281, 0.4219, 0.8984], ["O", 0.9161, 0.7521, 0.518], ["Hf", 0.3925, 0.7042, 0.2325], ["O", 0.1046, 0.158, 0.8996], ["O", 0.2277, 0.1364, 0.2265], ["Hf", 0.4507, 0.9305, 0.973], ["O", 0.8699, 0.4572, 0.9154], ["O", 0.1015, 0.865, 0.8573], ["O", 0.1901, 0.9639, 0.0792], ["Si", 0.8754, 0.5489, 0.8044], ["Hf", 0.001, 0.3567, 0.2278], ["Hf", 0.2322, 0.4594, 0.0189], ["Hf", 0.9527, 0.302, 0.5311], ["O", 0.3348, 0.8199, 0.8642], ["O", 0.4082, 0.9818, 0.6867], ["O", 0.7232, 0.9039, 0.3491], ["Si", 0.6564, 0.2166, 0.525], ["O", 0.3265, 0.8402, 0.3401], ["Hf", 0.5648, 0.9011, 0.6649], ["Hf", 0.3623, 0.5103, 0.517], ["O", 0.5663, 0.7224, 0.2311], ["O", 0.8358, 0.9027, 0.0518], ["O", 0.7167, 0.9976, 0.6333], ["O", 0.8654, 0.3232, 0.0943], ["O", 0.8683, 0.7363, 0.2691], ["O", 0.7151, 0.5625, 0.4302], ["O", 0.3235, 0.3103, 0.0715], ["O", 0.8258, 0.1654, 0.896], ["Hf", 0.1144, 0.0118, 0.5222], ["Hf", 0.9274, 0.8274, 0.9078], ["O", 0.1506, 0.3632, 0.319], ["O", 0.0188, 0.7354, 0.0264], ["O", 0.5278, 0.7444, 0.7504], ["O", 0.481, 0.4741, 0.3517], ["O", 0.3287, 0.0606, 0.8872], ["O", 0.2435, 0.6236, 0.9439], ["Hf", 0.6451, 0.6139, 0.67], ["Si", 0.525, 0.1146, 0.1786], ["O", 0.336, 0.5655, 0.6906], ["O", 0.8922, 0.5101, 0.2383], ["O", 0.3905, 0.4633, 0.9113], ["O", 0.7823, 0.5095, 0.6993], ["O", 0.5511, 0.2884, 0.8543], ["O", 0.0873, 0.4986, 0.1208], ["Hf", 0.7641, 0.4682, 0.0995], ["O", 0.1823, 0.7446, 0.1836], ["O", 0.0626, 0.6389, 0.3552], ["Hf", 0.2375, 0.2345, 0.3871], ["O", 0.1241, 0.3807, 0.8897], ["Hf", 0.3958, 0.6324, 0.8313], ["O", 0.0872, 0.19, 0.487], ["O", 0.0713, 0.2471, 0.0958], ["O", 0.0106, 0.5628, 0.7466], ["O", 0.5319, 0.5342, 0.5652], ["O", 0.1672, 0.0775, 0.6849], ["Hf", 0.4698, 0.3997, 0.1786], ["Hf", 0.1874, 0.7416, 0.4408], ["Hf", 0.0176, 0.6549, 0.1821], ["Hf", 0.8473, 0.0983, 0.7191], ["O", 0.8375, 0.9514, 0.8254], ["Hf", 0.4567, 0.158, 0.7663], ["O", 0.0943, 0.8966, 0.3715], ["O", 0.5571, 0.1836, 0.6226], ["O", 0.5857, 0.432, 0.0338], ["O", 0.4179, 0.0679, 0.0878], ["O", 0.6104, 0.8847, 0.039], ["Hf", 0.9656, 0.2822, 0.9483], ["O", 0.7895, 0.2251, 0.5891], ["Hf", 0.2251, 0.1458, 0.0438], ["O", 0.4806, 0.2361, 0.2433], ["O", 0.1901, 0.86, 0.5913]]}, "run_times": ["r²SCAN and HSE06 on the channel's crystal in our DFT code (8 atoms): 279 s on 16 vCPUs (AMD EPYC).", "melt, quench and vibrations of the glass with PET-MAD, 6 runs (105 atoms): 2,193 to 2,435 s each on 4 vCPUs (AMD EPYC).", "r²SCAN relaxation of the glass in our DFT code, 6 runs (105 atoms): 224 to 977 s each on 16 vCPUs (AMD EPYC, Intel Xeon).", "levels of the glass in our DFT code, once with HSE06 and twice with dielectric-dependent PBE0, 6 runs (105 atoms): 405 to 776 s each on 16 vCPUs (AMD EPYC, Intel Xeon).", "melt and quench of the insulator on the channel with PET-MAD, 10 runs (235 atoms): 498 to 1,116 s each on 16 vCPUs (AMD EPYC, Intel Xeon).", "r²SCAN relaxation of the stack in our DFT code, 10 runs (235 atoms): 388 to 716 s each on 16 vCPUs (Intel Xeon)."]}